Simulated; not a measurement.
{"formula": "Y2Pt4AgGe3", "space_group": "P-4m2", "property": "electric field gradients and quadrupole couplings", "method": {"name": "r²SCAN", "program": "dft", "known_error": "These runs use's own PAW data, which differ from the ground state's."}, "notes": ["The gradients are for atoms at rest. Vzz is the tensor's principal value of largest size. A coupling is the size of eQVzz/h, for the isotope's tabulated quadrupole moment Q (Stone, IAEA, INDC(NDS)-0833, 2021). A site's number counts its element's sites in the structure's order.", "Spin–orbit coupling is left out, which can move the gradients at and beside Pt. In our tests it moved some heavy elements' by next to nothing, and Bi's in Bi₂Se₃ by over half."], "caution": "Some of these results are doubtful; see the notes after them.", "values": {"sites": {"Y": {"Vzz_1e21_V_per_m2": 5.78, "asymmetry": 0.27}, "Pt1": {"Vzz_1e21_V_per_m2": -3.24, "asymmetry": 0.0, "Vzz_axis": "along c"}, "Pt2": {"Vzz_1e21_V_per_m2": -4.03, "asymmetry": 0.0, "Vzz_axis": "along c"}, "Pt3": {"Vzz_1e21_V_per_m2": -11.2, "asymmetry": 0.43, "Vzz_axis": "along c (towards a neighbouring Ge)"}, "Ag": {"Vzz_1e21_V_per_m2": -3.88, "asymmetry": 0.0}, "Ge1": {"Vzz_1e21_V_per_m2": -2.26, "asymmetry": 0.0, "isotope": "73Ge", "quadrupole_coupling_size_MHz": 10.7, "highest_NQR_line_MHz": 1.78}, "Ge2": {"Vzz_1e21_V_per_m2": -5.71, "asymmetry": 0.19, "isotope": "73Ge", "quadrupole_coupling_size_MHz": 27.1, "highest_NQR_line_MHz": 4.5}}}, "structure": {"cell": {"a": 4.063, "c": 11.274}, "sites": [["Y", "2g", 0, 0.5, 0.2498], ["Pt", "1a", 0, 0, 0], ["Pt", "1b", 0.5, 0.5, 0], ["Pt", "2g", 0, 0.5, 0.6578], ["Ag", "1c", 0.5, 0.5, 0.5], ["Ge", "1d", 0, 0, 0.5], ["Ge", "2g", 0, 0.5, 0.8683]], "relaxed_in": "r²SCAN", "starting_structure": "a calculated one from the Alexandria database"}, "ground_state": {"method": "r²SCAN", "program": "dft", "energy_above_hull_meV_per_atom": 88, "magnetic_order": "none"}, "notes_on_the_results": {"notes": ["At Pt1, a coarser mesh of k-points changes the gradient by 10%.", "By Löwdin's projections in the DFT code, Pt1's d orbitals hold 8.98 electrons, and dxy + dx²−y² − (dxz + dyz)/2 − dz² is −0.03, with z along the axis of Vzz; Pt2's d orbitals hold 8.97 electrons, and dxy + dx²−y² − (dxz + dyz)/2 − dz² is −0.02, with z along the axis of Vzz; Pt3's d orbitals hold 9.05 electrons, and dxy + dx²−y² − (dxz + dyz)/2 − dz² is +0.10, with z along the axis of Vzz. These counts move charge from anions to cations, so they compare only between sites with like neighbours, and to about 0.03 electron. A positive imbalance makes Vzz more positive, but uneven p orbitals, which aren't counted, often outweigh it.", "The gradient at Pt1, Pt2 and Pt3 is what is left of large parts that cancel.", "At Y, Ag, Ge1 and Ge2, a coarser mesh of k-points may change the gradient by up to a quarter, or by 0.04 × 10²¹ V/m² where it is small.", "We haven't compared a gradient at Pt1, Pt2 and Pt3 with measurement, so the known error doesn't cover it."]}, "run_times": {"this_property": ["r²SCAN single point with electric field gradients (10 atoms, 1,960 k-points): 3.1 min on 4 vCPUs (Intel Xeon).", "r²SCAN single point with electric field gradients on a coarser k-mesh as a check (10 atoms, 968 k-points): 47 s on 4 vCPUs (Intel Xeon).", "r²SCAN single point (10 atoms, 432 k-points): 30 s on 4 vCPUs (AMD EPYC).", "Together these used 18 vCPU-minutes."]}}